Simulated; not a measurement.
{"formula": "Sr2BiGaS5", "space_group": "Cmc2_1", "property": "phonon spectrum", "method": {"name": "harmonic phonons by finite displacements in r²SCAN+rVV10", "program": "The DFT code for the forces and phonopy 4.13 for the dynamical matrices, with our own scripts for the force constants, their interpolation and the sums", "known_error": "In our tests of r²SCAN on insulators without moments, the highest optical frequency at Γ, without any longitudinal shift, was typically 1.3% from the measured one (91 crystals) and the entropy at 298 K 1.2% (62), with nine in ten within about 6 and 4%, but one soft polar mode was 30% too low. Those tests had phonopy's usual interpolation, and not this one, which hasn't been tested against measurement. It's least sure for the softest sound waves, which it can make too stiff or too soft, and so for the displacements, above all in layers, chains or molecules."}, "notes": ["The force constants are from frozen waves at 6 distinct wavevectors, on a superlattice that is at least 7 Å across.", "The LO–TO splitting is from Born charges and ε∞ found by perturbation theory with r²SCAN.", "The optical frequencies at Γ are without the shift of the longitudinal modes.", "On a superlattice under 10 Å across the displacements may be off by 5% or more, since it has few of the long waves on which they rest.", "The sums over the modes are given whether or not the crystal survives to each temperature, and leave out anharmonicity and thermal expansion.", "An instability between the calculated wavevectors could be missed, as could a weak one to a uniform strain.", "The Debye temperature is that of a Debye spectrum with the same mean frequency, and can lie far from the usual one, which rests on the sound waves.", "Wavevectors q are in the reciprocal axes of the conventional cell. After ≡ comes the shortest equivalent one.", "The vibrations are calculated without spin–orbit coupling, which can shift them with such heavy atoms."], "caution": "The crystal's structure or ground state is in some doubt; see the notes after the results.", "structure": {"cell": {"a": 3.958, "b": 17.678, "c": 12.447}, "sites": [["Sr", "4a", 0, 0.1125, 0], ["Sr", "4a", 0, 0.1258, 0.3531], ["Bi", "4a", 0, 0.2044, 0.6498], ["Ga", "4a", 0, 0.4492, 0.2617], ["S", "4a", 0, 0.0275, 0.6642], ["S", "4a", 0, 0.2875, 0.9975], ["S", "4a", 0, 0.3242, 0.3153], ["S", "4a", 0, 0.3506, 0.6747], ["S", "4a", 0, 0.4922, 0.9203]], "relaxed_in": "r²SCAN+rVV10", "starting_structure": "a calculated one from the Alexandria database"}, "values": {"has_imaginary_modes": false, "highest_frequency_cm-1": 393, "optical_frequencies_at_gamma_cm-1": [32, 46, 53, 58, 62, 72, 76, 78, 83, 84, 89, 92, 93, 97, 99, 105, 105, 110, 117, 125, 140, 142, 144, 160, 165, 177, 178, 184, 187, 189, 194, 198, 198, 219, 221, 223, 226, 252, 252, 255, 269, 270, 274, 285, 285, 300, 304, 318, 320, 376, 392], "highest_longitudinal_frequency_at_gamma_cm-1": 393, "frequencies_at_zone_boundary_cm-1": {"q = (0, 0, 1/2)": [27, 27, 35, 35, 48, 48, 58, 58, 65, 65, 78, 78, 90, 90, 94, 94, 100, 100, 106, 106, 116, 116, 134, 134, 142, 142, 162, 162, 178, 178, 186, 186, 196, 196, 198, 198, 224, 224, 233, 233, 253, 253, 270, 270, 272, 272, 286, 286, 305, 305, 320, 320, 389, 389], "q = (1, 0, 1/2) ≡ (0, 1, 1/2)": [30, 30, 45, 45, 49, 49, 61, 61, 72, 72, 83, 83, 88, 88, 92, 92, 100, 100, 103, 103, 108, 108, 136, 136, 141, 141, 169, 169, 177, 177, 186, 186, 196, 196, 211, 211, 224, 224, 227, 227, 257, 257, 260, 260, 270, 270, 293, 293, 302, 302, 328, 328, 386, 386], "q = (1, 0, 0) ≡ (0, 1, 0)": [31, 36, 40, 45, 47, 52, 53, 57, 71, 77, 80, 81, 81, 91, 92, 93, 100, 101, 103, 106, 111, 114, 131, 132, 141, 151, 169, 171, 178, 179, 184, 189, 195, 198, 203, 205, 221, 224, 226, 238, 249, 254, 262, 267, 269, 270, 294, 294, 299, 303, 328, 334, 376, 392], "q = (1/2, 1/2, 0)": [58, 58, 60, 64, 70, 73, 76, 81, 84, 85, 96, 97, 102, 105, 107, 110, 116, 126, 131, 133, 138, 139, 142, 146, 153, 158, 170, 175, 179, 181, 185, 186, 212, 212, 223, 226, 228, 232, 235, 236, 238, 242, 244, 249, 278, 279, 282, 283, 298, 299, 309, 311, 369, 371], "q = (1/2, 1/2, 1/2)": [59, 59, 62, 62, 72, 72, 78, 78, 84, 84, 97, 97, 105, 105, 107, 107, 119, 119, 133, 133, 138, 138, 143, 143, 160, 160, 172, 172, 182, 182, 185, 185, 211, 211, 226, 226, 230, 230, 234, 234, 240, 240, 247, 247, 278, 278, 282, 282, 298, 298, 310, 310, 370, 370]}, "dispersion_cm-1": {"(ζ, 0, 0)": {"ζ = 0": [0, 0, 0, 32, 46, 53, 58, 67, 72, 76, 78, 83, 84, 89, 93, 94, 97, 99, 105, 105, 110, 117, 140, 142, 144, 159, 160, 165, 177, 178, 185, 187, 189, 194, 198, 219, 221, 223, 223, 244, 252, 252, 255, 270, 274, 285, 285, 300, 304, 315, 318, 321, 376, 392], "ζ = 1/2*": [58, 59, 61, 65, 69, 72, 76, 81, 84, 86, 97, 97, 101, 105, 108, 110, 117, 126, 132, 135, 137, 139, 144, 144, 153, 157, 174, 174, 178, 180, 182, 188, 212, 212, 223, 227, 228, 231, 234, 236, 238, 242, 246, 248, 277, 279, 282, 283, 298, 299, 309, 311, 369, 371], "ζ = 1": [31, 36, 40, 45, 47, 52, 53, 57, 71, 77, 80, 81, 81, 91, 92, 93, 100, 101, 103, 106, 111, 114, 131, 132, 141, 151, 169, 171, 178, 179, 184, 189, 195, 198, 203, 205, 221, 224, 226, 238, 249, 254, 262, 267, 269, 270, 294, 294, 299, 303, 328, 334, 376, 392]}, "(0, ζ, 0)": {"ζ = 0": [0, 0, 0, 32, 46, 53, 58, 62, 76, 78, 81, 83, 84, 89, 92, 93, 97, 100, 105, 109, 115, 117, 125, 140, 142, 144, 160, 168, 178, 183, 184, 187, 189, 194, 198, 209, 219, 221, 226, 247, 252, 255, 258, 269, 270, 274, 285, 296, 300, 304, 321, 338, 376, 393], "ζ = 1/2*": [20, 24, 34, 40, 46, 47, 58, 59, 72, 76, 80, 82, 85, 92, 94, 95, 97, 103, 103, 104, 112, 117, 128, 133, 142, 150, 165, 169, 178, 180, 184, 189, 194, 194, 198, 208, 221, 221, 226, 244, 248, 254, 265, 267, 269, 270, 289, 295, 300, 304, 324, 337, 376, 393], "ζ = 1": [31, 36, 40, 45, 47, 52, 53, 57, 71, 77, 80, 81, 81, 91, 92, 93, 100, 101, 103, 106, 111, 114, 131, 132, 141, 151, 169, 171, 178, 179, 184, 189, 195, 198, 203, 205, 221, 224, 226, 238, 249, 254, 262, 267, 269, 270, 294, 294, 299, 303, 328, 334, 376, 392]}, "(0, 0, ζ)": {"ζ = 0": [0, 0, 0, 34, 46, 53, 58, 62, 72, 76, 79, 83, 84, 91, 92, 97, 99, 104, 105, 105, 110, 118, 125, 142, 142, 144, 160, 165, 177, 179, 184, 189, 194, 198, 198, 199, 221, 223, 226, 241, 252, 255, 269, 269, 270, 274, 285, 287, 304, 307, 318, 322, 386, 392], "ζ = 1/4*": [14, 20, 25, 34, 43, 55, 56, 63, 67, 71, 79, 81, 87, 92, 92, 97, 98, 103, 105, 106, 112, 118, 128, 141, 142, 142, 161, 164, 177, 178, 185, 188, 194, 198, 198, 199, 222, 225, 226, 239, 252, 254, 269, 270, 270, 273, 285, 287, 304, 306, 318, 321, 387, 391], "ζ = 1/2": [27, 27, 35, 35, 48, 48, 58, 58, 65, 65, 78, 78, 90, 90, 94, 94, 100, 100, 106, 106, 116, 116, 134, 134, 142, 142, 162, 162, 178, 178, 186, 186, 196, 196, 198, 198, 224, 224, 233, 233, 253, 253, 270, 270, 272, 272, 286, 286, 305, 305, 320, 320, 389, 389]}}, "density_of_states": {"bin_width_cm-1": 20, "percent_of_modes": [0, 1, 6, 8, 9, 10, 6, 6, 5, 7, 6, 8, 5, 4, 6, 4, 1, 0, 3, 1]}, "mean_frequency_cm-1": 175, "mean_frequency_by_element_cm-1": {"Sr": 110, "Bi": 85, "Ga": 177, "S": 219}, "debye_temperature_of_the_mean_frequency_K": 336, "widest_gap_cm-1": 31, "branch_groups": [{"branches": 52, "range_cm-1": [0, 338], "kinetic_energy_percent": {"S": 55, "Sr": 23, "Bi": 12, "Ga": 10}}, {"branches": 2, "range_cm-1": [369, 393], "kinetic_energy_percent": {"S": 72, "Ga": 27}}], "zero_point_energy_meV_per_atom": 32.6, "vibrational_free_energy_meV_per_atom": {"50 K": 32, "100 K": 28, "200 K": 8, "298 K": -22, "600 K": -157, "1000 K": -395}, "vibrational_entropy_J_per_K_mol_atoms": {"50 K": 4.1, "100 K": 11.9, "200 K": 24.9, "298 K": 33.8, "600 K": 50.6, "1000 K": 63.2}, "isochoric_heat_capacity_J_per_K_mol_atoms": {"50 K": 7.5, "100 K": 15.3, "200 K": 21.4, "298 K": 23.2, "600 K": 24.5, "1000 K": 24.8}, "isochoric_specific_heat_at_298_K_J_per_g_K": 0.34, "mean_on_site_force_constant_N_per_m": {"Sr": 72, "Bi": 123, "Ga": 171, "S": 101}, "rms_displacement_along_one_axis_at_298_K_Å": {"Sr": 0.107, "Bi": 0.097, "Ga": 0.097, "S": 0.102}, "rms_displacement_along_one_axis_at_0_K_Å": {"Sr": 0.045, "Bi": 0.035, "Ga": 0.044, "S": 0.054}, "rms_displacement_by_axis_at_298_K_Å": {"Sr": {"a": 0.088, "b": 0.122, "c": 0.109}, "Bi": {"a": 0.087, "b": 0.098, "c": 0.105}, "Ga": {"a": 0.09, "b": 0.099, "c": 0.101}, "S": {"a": 0.094, "b": 0.107, "c": 0.105}}}, "ground_state": {"method": "r²SCAN+rVV10", "program": "dft", "energy_above_hull_meV_per_atom": 4, "magnetic_order": "none"}, "notes_on_the_results": {"notes": ["For the interpolation, each force constant, apart from the dipoles' part, which is summed by Ewald's method, is shared among its pair's periodic images, with weights that fall as the seventh power of their distance, and the shares are then adjusted to meet Born and Huang's conditions of rotational invariance and zero stress. That leaves the modes at the superlattice's own wavevectors as they were calculated.", "The zone's boundary is listed only where a wave doubles the cell. The softest mode there has 39% of its kinetic energy on Bi, 27% on S, 24% on Sr and 11% on Ga, and moves the atoms mostly along b. S moves furthest.", "The dispersion's lines are in the reciprocal axes of the conventional cell, and run from Γ up to the wave that doubles the primitive cell. A point with * is interpolated, which is least sure for the lowest branches, and can make a real mode imaginary, or an imaginary one real. At ζ = 0 the longitudinal modes have their shift for that direction. On a superlattice under 10 Å across, a low mode with * can be off by half or more, as one was in our test of HfVGe.", "The remaining notes are on the crystal's structure and ground state.", "Spin–orbit coupling narrows the gap in r²SCAN+rVV10 little, if at all. In our tests on such compounds of Pb, Bi or Po, that gap was typically 20 to 30% narrower than HSE06's, which may itself be too wide."]}, "run_times": {"this_property": ["r²SCAN+rVV10 single point, 145 runs: from 15 s (18 atoms, 80 k-points) to 58 s (36 atoms, 40 k-points) on 16 vCPUs (AMD EPYC), summing to 85 min.", "r²SCAN DFPT permittivity and Born charges with their ground state (18 atoms, 40 k-points, further k-points of its own for the field's response): 69 s on 16 vCPUs (AMD EPYC).", "phonopy, phonon spectrum and thermal properties from given force constants (18 atoms): 4 s on 4 vCPUs (AMD EPYC).", "phonopy, phonon spectrum and thermal properties from given force constants (18 atoms): 30 s on 1 vCPU (Intel Xeon).", "phonopy, phonon density of states from given force constants (18 atoms): 9 s on 1 vCPU (Intel Xeon).", "phonopy, phonon dispersion from given force constants (18 atoms): 1 s on 1 vCPU (Intel Xeon).", "Together these used 23 vCPU-hours."]}}